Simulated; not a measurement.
{"formula": "Li3BN2", "space_group": "P2_1/c", "property": "point defect", "of": {"defect": "N vacancy", "site": ["N", "4e", 0.4938, 0.2032, 0.1338]}, "method": {"name": "HSE06 supercell at one k-point, with the atoms held where r²SCAN left them after a search in PBEsol, and corrected for its size", "program": "VASP 6.6.1, with our DFT code for the band gap and the permittivities, and pydefect 0.10.1 for the correction", "known_error": "Seven anion vacancies' levels were 0.5 eV from measured ones on average."}, "notes": ["The remaining notes are on the crystal's structure and ground state.", "The gap in r²SCAN is typically 20 to 30% too narrow, by our tests."], "caution": "Some of these results are doubtful; see the notes after them.", "values": {"host_band_gap_eV": 4.7, "stable_charges": [1, 0, -1], "further_charges_may_be_stable": true, "transition_levels": [{"charges": "+1/0", "above_valence_band_eV": 3.5, "below_conduction_band_eV": 1.2}, {"charges": "0/-1", "above_valence_band_eV": 4.16, "below_conduction_band_eV": 0.54}]}, "structure": {"cell": {"a": 5.105, "b": 7.039, "c": 6.722, "beta": 112.85}, "sites": [["Li", "4e", 0.2428, 0.2078, 0.3136], ["Li", "4e", 0.2487, 0.5126, 0.1247], ["Li", "4e", 0.2503, 0.5167, 0.5012], ["B", "4e", 0.2851, 0.6803, 0.8239], ["N", "4e", 0.0652, 0.5618, 0.7813], ["N", "4e", 0.4938, 0.2032, 0.1338]], "relaxed_in": "r²SCAN", "starting_structure": "a calculated one from the Materials Project"}, "ground_state": {"method": "r²SCAN", "program": "our DFT code", "energy_above_hull_meV_per_atom": 0, "magnetic_order": "none"}, "notes_on_the_results": {"notes": ["Charges from +3 to −3 were calculated, in a supercell of 96 atoms whose images lie 9.7 Å apart. There, at one mean-value k-point, away from Γ, VASP relaxed 13 defect structures with PBEsol, and then, with r²SCAN, the best at each charge that the defect held. A relaxation stops, often at its first step in the second functional, once it is predicted to gain under 4 meV more in the first or 8 meV in the second, and that gain is counted. One that runs out of steps may have up to 50 meV left. The size correction (after Kumagai and Oba) uses a static permittivity of 7.7 to 11.2 by axis. Of two sites it is on the one that is lowest at a charge of +3, by 0.14 eV in PBEsol. Its other charges were started only there, and on another site its levels may differ.", "VASP then ran HSE06 on four of the defect's structures and on the perfect cell, with the atoms held. Those are the states that were stable in r²SCAN or might become so, and the hybrid hasn't tested any other charge. The valence-band top is the perfect cell's highest level, moved by r²SCAN's step from its k-point to the true top, and the gap of 4.7 eV is HSE06's by our DFT code.", "As the Fermi level rises through the gap, the defect's charge goes from +1 to 0, then −1. (+1/0) lies 3.50 eV above the valence-band top and 1.20 eV below the conduction-band bottom. (0/−1) lies 4.16 eV above the valence-band top and 0.54 eV below the conduction-band bottom.", "Counting from the valence-band top, the study from r²SCAN's energies, in the same gap, has (+1/0) at 3.52 eV; (0/−1) at 4.23 eV; (−1/−2) at 4.69 eV.", "At a charge of +1, its nearest B (at first 1.33 Å away) moves about 0.15 Å inwards. At a charge of 0, with one unpaired electron and 53% of the atoms' spin on one B, one N and one Li, its nearest B (at first 1.33 Å away) moves about 0.1 Å inwards. At a charge of −1, its nearest B (at first 1.33 Å away) moves about 0.05 Å inwards.", "The study in r²SCAN has these doubts, which the hybrid hasn't tested. With the Fermi level at the conduction-band bottom, B on N's site and a distant vacancy of B together cost 1.4 eV less, so there this vacancy may turn into such a pair.", "In the study in r²SCAN, the last electron at a charge of −1 is bound hardly more deeply, if at all, than one that traps itself in the perfect crystal, which gains perhaps 0.42 eV with its self-interaction avoided. So it may belong or pass to the host, and that charge may not be stable. HSE06 often makes so wide a gap too narrow, by a few tenths of an eV or, in the widest, by over 2 eV, so levels may lie further from one edge or both than is given, and one just inside the true gap may be missed."]}, "run_times": {"this_property": ["Our DFT code, r²SCAN single point (24 atoms, 48 k-points): 10 s on 4 vCPUs (Intel Xeon).", "Our DFT code, HSE06 single point with band energies (24 atoms, 24 k-points, bands at 3 k-points): 40 s on 16 vCPUs (AMD EPYC).", "Our DFT code, r²SCAN single point with band energies (24 atoms, 90 k-points, bands at 4 k-points): 18 s on 4 vCPUs (AMD EPYC).", "Our DFT code, r²SCAN DFPT Γ-point phonons, permittivity and Born charges with their ground state (24 atoms, 48 k-points, further k-points of its own for the field's response): 36 s on 16 vCPUs (AMD EPYC).", "pydefect, finite-size charge corrections, 17 runs: 2 to 4 s each on 4 vCPUs, summing to 43 s.", "Its runs, timed or not, include those on the perfect crystal, and the semilocal search for the defect's structures."]}}